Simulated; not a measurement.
{"layers_of": "O", "formula": "O", "series": "Only the coverage changes.", "face": "tetragonal WSi₂(112)", "about": "Part of a network of reactions for the thermal atomic layer deposition of WSi2 on itself. The slab was cut from the crystal at rev-vdW-DF2's lattice (a = 3.226, c = 7.858 Å), and is 8.4 Å thick, with its lowest 57% of atoms held and Si outermost. In rev-vdW-DF2 it had the lowest surface energy of 19 endings of 9 low-index faces that aren't polar, each in its smallest cell, at chemical potentials midway between those of the film's equilibria with its two neighbouring solids. In rev-vdW-DF2's tests of this slab with Cl, CO and an adatom, a finer k-mesh than the energies' moved an energy of adsorption by up to 0.005 eV (0.3%), a wider cell (where the site was the same) by 0.04 eV (2.4%), and more held layers by 0.09 eV (5.5%), where the percentages are of those energies' mean size. Its outer atoms shift off their symmetric places, in patterns that lie within 0.02 eV a cell of one another. The film is taken to be this form of the crystal, though it may grow in another, or be amorphous.", "method": "Plane-wave PAW DFT in our DFT code. rev-vdW-DF2 made the structures and vibrations, from starts that learned potentials proposed, and r²SCAN+rVV10, optB88-vdW and RPBE are single points on those structures. optB88-vdW is close kin to rev-vdW-DF2, so their agreement shows little. RPBE has no dispersion, so it binds large fragments too weakly, to the slab and to each other. A star marks what is adsorbed. Energies are electronic, with no zero-point energy unless they say so. PET-MAD ran with D3 dispersion. The slab is W24Si60, with its lowest 48 atoms held, in a cell of 1.24 nm² by 25 Å, with a dipole correction. Its k-mesh is 2×2 shifted for structures and 3×3 for energies, which are extrapolated from a Gaussian smearing of 0.2 eV. Each energy had a search for lower electronic states. rev-vdW-DF2's also tested for a magnet, and the other methods have spin only where it found one. Each layer is the lowest that was found with every copy whole and touching the slab, and with no atom of the slab over about 1.8 Å from its site. It has to repeat with the cell, so an order that doesn't fit is missed. Copies may not come within bonding distance, of about 1.25 single bonds, except by metal, Si or B atoms, or as bare P. Nothing here tests a layer against breaking up, or against a compound of the film.", "known_errors": ["Against 9 binding energies of H, O and small molecules on Ru, Rh and Ir, derived from measurements, the mean absolute error was 0.33 eV (29% of the mean size) in rev-vdW-DF2, 0.49 (43%) in r²SCAN+rVV10, 0.33 (29%) in optB88-vdW and 0.29 (25%) in RPBE. In rev-vdW-DF2, all of them were too strong. RPBE's error is mostly that of NH₃ and two alkanes, which it binds too weakly or not at all. In rev-vdW-DF2, 7 differences between them of over 0.2 eV (0.61 on average) were 25% off, and 100% had the right sign. So rev-vdW-DF2 missed our pass mark (0.2 eV and 25%, with differences under 50% off and 85% right in sign). Trends between faces are barely tested. No measured case had a halogen, a precursor or a large ligand, or was on Mo or a compound.", "Against the 7 densest layers seen in vacuum on Ru and Rh, the mean absolute error was 0.10 of a layer (17% of the mean size) in rev-vdW-DF2, 0.14 (23%) in r²SCAN+rVV10, 0.10 (17%) in optB88-vdW and 0.08 (14%) in RPBE. Ours end where one more molecule binds by under 30 kT, partly at assumed temperatures, and Cl's and Br's were 56% and 31% too dense in rev-vdW-DF2, though slow sticking may limit the measured ones. Against 2 measured falls of binding with coverage on Ru, the mean absolute error was 0.18 eV (41% of the mean size) in rev-vdW-DF2, 0.15 (34%) in r²SCAN+rVV10, 0.18 (40%) in optB88-vdW and 0.07 (16%) in RPBE. So rev-vdW-DF2 met our pass mark (20% in the layers, and 0.2 eV and 50% in the falls). No measured case was of a large ligand, or on Mo or a compound.", "For 42 random fragments and faces, a search twice as long from another seed differed by 0.010 eV a copy on average over 216 counts (4% of their mean change with coverage), and 0.24 at worst, where no atom of the slab had moved by over 0.8 Å. Where one had, it was 0.037 eV a copy on average over 69 counts (11% of their mean change with coverage), and 0.23 at worst.", "In 54 random cases with no spin in the narrower cells, VASP's r²SCAN+rVV10 gave the changes in a copy's mean energy with coverage within 0.011 eV of this program's on average (2.4% of their mean size), and 0.05 eV at worst."], "search": "At each count the learned potential PET-MAD began 64 to 128 relaxations, of ordered and random arrangements and of changes to the lowest. Another learned potential also ranked the lowest, with short anneals. DFT relaxed up to 4 of each count, and a lower one may exist.", "reaction": "½ O2(g) → O*", "how_to_read": "A further copy's energy is the mean for those added since the row before. Structures have z from the clean slab's highest atom. Only the last listed copy vibrates, with everything else still, and it needn't be a typical one.", "clean_face_in_rev-vdW-DF2": {"sides_Å": [[12.88, 0.0], [-3.26, 9.66]], "repeats_of_its_smallest_cell": 6, "work_function_eV": 4.63, "highest_atoms_Å": "Si 4.67 4.68 -1.62; Si 7.90 1.46 -1.62; Si 11.11 4.68 -1.62; Si 1.46 1.46 -1.62; Si 1.44 7.89 -1.62; Si 7.88 7.90 -1.62; W 7.12 3.92 -1.21; W 10.36 0.70 -1.21; W 0.68 3.92 -1.21; W 3.92 0.70 -1.21; W 3.89 7.14 -1.21; W 10.33 7.14 -1.21; Si 6.29 6.27 -0.50; Si 9.53 3.05 -0.50; Si -0.15 6.27 -0.50; Si 3.09 3.05 -0.50; Si 3.06 9.49 -0.50; Si 9.50 9.49 -0.50; Si 5.70 2.22 0.00; Si 5.67 8.66 0.00; Si 12.14 2.22 0.00; Si -0.76 8.66 0.00; Si 2.47 5.44 0.00; Si 8.91 5.44 0.00"}, "layers": [{"copies": 1, "per_nm²": 0.8, "each_further_copy_eV": {"rev-vdW-DF2": -3.38, "r²SCAN+rVV10": -3.56, "optB88-vdW": -3.46, "RPBE": -2.92, "range": "0.64 eV, 19% of their mean size (0.18 eV without RPBE)", "signs": "agree"}, "in_rev-vdW-DF2": {"copies_by_their_bonds": {"O to 2 Si": 1}, "bonds_to_the_slab_Å": {"O–Si": "1.71 to 1.72"}, "mean_bader_charge_e": -1.62, "work_function_eV": 4.65, "largest_move_of_a_slab_atom_Å": 0.31, "the_last_copy's_wavenumbers_cm-1": "196 508 581", "structure_Å": "O 3.36 4.08 0.78"}}, {"copies": 3, "per_nm²": 2.4, "each_further_copy_eV": {"rev-vdW-DF2": -3.54, "r²SCAN+rVV10": -3.67, "optB88-vdW": -3.63, "RPBE": -3.06, "range": "0.61 eV, 18% of their mean size (0.13 eV without RPBE)", "signs": "agree"}, "mean_of_all_copies_eV": {"rev-vdW-DF2": -3.49, "r²SCAN+rVV10": -3.63, "optB88-vdW": -3.57, "RPBE": -3.01}, "in_rev-vdW-DF2": {"copies_by_their_bonds": {"O to 2 Si": 2, "O to 2 Si and 1 W": 1}, "bonds_to_the_slab_Å": {"O–Si": "1.68 to 1.75", "O–W": "2.26"}, "to_the_nearest_other_copy_Å": "2.61 to 2.76", "mean_bader_charge_e": -1.6, "work_function_eV": 4.71, "largest_move_of_a_slab_atom_Å": 0.5, "the_last_copy_is_bonded": "O to 2 Si", "the_last_copy's_wavenumbers_cm-1": "207 559 598", "structure_Å": "O 10.57 3.26 0.80; O 11.83 0.84 0.42; O -1.97 9.48 0.95"}}, {"copies": 6, "per_nm²": 4.8, "each_further_copy_eV": {"rev-vdW-DF2": -3.65, "r²SCAN+rVV10": -3.76, "optB88-vdW": -3.77, "RPBE": -3.19, "range": "0.58 eV, 16% of their mean size (0.12 eV without RPBE)", "signs": "agree"}, "mean_of_all_copies_eV": {"rev-vdW-DF2": -3.57, "r²SCAN+rVV10": -3.69, "optB88-vdW": -3.67, "RPBE": -3.1}, "in_rev-vdW-DF2": {"copies_by_their_bonds": {"O to 2 Si": 5, "O to 2 Si and 1 W": 1}, "bonds_to_the_slab_Å": {"O–Si": "1.68 to 1.76", "O–W": "2.30"}, "to_the_nearest_other_copy_Å": "2.65 to 4.55", "mean_bader_charge_e": -1.62, "work_function_eV": 5.0, "largest_move_of_a_slab_atom_Å": 0.67, "the_last_copy_is_bonded": "O to 2 Si", "the_last_copy's_wavenumbers_cm-1": "245 544 584", "structure_Å": "O 3.02 4.61 1.09; O 0.92 6.55 0.86; O 9.80 3.98 0.78; O 6.59 7.23 0.78; O 3.99 2.25 0.41; O 6.43 0.92 0.82"}}, {"copies": 9, "per_nm²": 7.2, "mean_of_all_copies_eV": {"rev-vdW-DF2": -3.52, "r²SCAN+rVV10": -3.64, "optB88-vdW": -3.64, "RPBE": -3.04}, "in_rev-vdW-DF2": {"copies_by_their_bonds": {"O to 2 Si": 5, "O to 2 Si and 1 W": 4}, "bonds_to_the_slab_Å": {"O–Si": "1.67 to 1.79", "O–W": "2.27 to 2.34"}, "to_the_nearest_other_copy_Å": "2.55 to 4.26", "mean_bader_charge_e": -1.6, "work_function_eV": 5.04, "largest_move_of_a_slab_atom_Å": 1.26, "the_last_copy_is_bonded": "O to 2 Si and 1 W", "the_last_copy's_wavenumbers_cm-1": "361 450 674", "structure_Å": "O 11.95 0.77 0.45; O 0.00 7.13 1.04; O 10.75 5.38 1.53; O 2.22 3.78 0.48; O 7.92 6.29 1.14; O 4.56 2.93 1.29; O 4.10 9.61 0.89; O 5.46 7.17 0.44; O 8.77 4.03 0.34"}}, {"copies": 12, "per_nm²": 9.6, "mean_of_all_copies_eV": {"rev-vdW-DF2": -3.69, "r²SCAN+rVV10": -3.82, "optB88-vdW": -3.83, "RPBE": -3.2}, "in_rev-vdW-DF2": {"copies_by_their_bonds": {"O to 2 Si": 8, "O to 2 Si and 1 W": 3, "O to 1 Si and 1 W": 1}, "bonds_to_the_slab_Å": {"O–Si": "1.64 to 1.75", "O–W": "1.96 to 2.36"}, "to_the_nearest_other_copy_Å": "2.55 to 2.77", "copies_under_a_slab_atom": 1, "mean_bader_charge_e": -1.58, "work_function_eV": 5.57, "largest_move_of_a_slab_atom_Å": 1.73, "the_last_copy_is_bonded": "O to 1 Si and 1 W", "the_last_copy's_wavenumbers_cm-1": "272 423 713", "structure_Å": "O 12.11 0.62 0.38; O 0.96 5.31 1.78; O 11.07 5.37 1.55; O 3.09 3.50 1.26; O 8.31 6.01 1.40; O 5.41 2.43 1.60; O 10.94 2.61 1.47; O 4.00 8.68 0.43; O 5.99 7.09 0.70; O 8.16 2.08 1.56; O 9.17 3.96 0.09; O 3.15 6.03 0.43"}}, {"copies": 15, "per_nm²": 12.1, "mean_of_all_copies_eV": {"rev-vdW-DF2": -3.74, "r²SCAN+rVV10": -3.87, "optB88-vdW": -3.89, "RPBE": -3.24}, "in_rev-vdW-DF2": {"copies_by_their_bonds": {"O to 2 Si": 9, "O to 2 Si and 1 W": 6}, "bonds_to_the_slab_Å": {"O–Si": "1.66 to 1.75", "O–W": "2.33 to 2.47"}, "to_the_nearest_other_copy_Å": "2.58 to 2.64", "copies_under_a_slab_atom": 3, "mean_bader_charge_e": -1.6, "work_function_eV": 5.66, "largest_move_of_a_slab_atom_Å": 1.39, "the_last_copy_is_bonded": "O to 2 Si", "the_last_copy's_wavenumbers_cm-1": "309 530 665", "structure_Å": "O 5.00 2.84 1.25; O 1.79 -0.38 1.25; O 8.20 6.06 1.25; O 8.91 10.17 0.48; O 5.70 6.95 0.48; O 2.50 3.73 0.48; O 9.08 3.91 0.12; O 2.61 10.35 0.12; O -0.60 7.13 0.12; O 1.10 5.71 1.49; O 10.77 2.49 1.50; O 7.57 -0.73 1.50; O 1.39 8.52 1.46; O 11.06 5.31 1.46; O 7.86 2.09 1.46"}}, {"copies": 16, "per_nm²": 12.9, "mean_of_all_copies_eV": {"rev-vdW-DF2": -3.72, "r²SCAN+rVV10": -3.86, "optB88-vdW": -3.88, "RPBE": -3.22}, "in_rev-vdW-DF2": {"copies_by_their_bonds": {"O to 2 Si": 12, "O to 2 Si and 1 W": 3, "O to 1 Si and 1 W": 1}, "bonds_to_the_slab_Å": {"O–Si": "1.63 to 1.76", "O–W": "1.94 to 2.42"}, "to_the_nearest_other_copy_Å": "2.51 to 2.70", "copies_under_a_slab_atom": 3, "mean_bader_charge_e": -1.59, "work_function_eV": 5.9, "largest_move_of_a_slab_atom_Å": 1.64, "the_last_copy_is_bonded": "O to 1 Si and 1 W", "the_last_copy's_wavenumbers_cm-1": "268 373 683", "structure_Å": "O 5.32 2.55 1.54; O -1.39 9.23 1.30; O 8.26 5.96 1.32; O 12.31 0.54 0.45; O 5.89 6.93 0.55; O 2.91 3.43 1.39; O 9.15 3.87 0.09; O 6.00 0.63 0.07; O -0.52 7.09 0.17; O 0.92 5.34 1.74; O 10.93 2.49 1.45; O 4.37 8.82 1.43; O 1.49 8.43 1.46; O 11.03 5.29 1.49; O 8.07 1.98 1.47; O 3.18 5.84 0.36"}}, {"copies": 18, "per_nm²": 14.5, "mean_of_all_copies_eV": {"rev-vdW-DF2": -3.67, "r²SCAN+rVV10": -3.82, "optB88-vdW": -3.82, "RPBE": -3.17}, "in_rev-vdW-DF2": {"copies_by_their_bonds": {"O to 2 Si": 12, "O to 1 Si and 1 W": 3, "O to 2 Si and 1 W": 3}, "bonds_to_the_slab_Å": {"O–Si": "1.63 to 1.75", "O–W": "2.01 to 2.35"}, "to_the_nearest_other_copy_Å": "2.53 to 2.72", "copies_under_a_slab_atom": 3, "mean_bader_charge_e": -1.57, "work_function_eV": 6.02, "largest_move_of_a_slab_atom_Å": 1.49, "the_last_copy_is_bonded": "O to 2 Si", "the_last_copy's_wavenumbers_cm-1": "268 578 731", "structure_Å": "O 1.42 8.35 1.47; O 0.92 5.43 1.77; O 3.22 6.07 0.49; O 0.02 2.85 0.49; O 8.36 5.81 1.49; O 12.44 0.29 1.13; O 5.92 0.60 0.13; O 9.12 3.82 0.13; O 2.77 3.51 1.13; O 4.12 8.65 1.77; O 6.43 9.29 0.49; O 5.97 6.73 1.14; O 10.59 2.21 1.77; O 5.16 2.59 1.49; O 7.88 1.91 1.47; O -0.55 7.04 0.13; O 11.09 5.13 1.47; O 1.95 -0.63 1.49"}}, {"copies": 20, "per_nm²": 16.1, "mean_of_all_copies_eV": {"rev-vdW-DF2": -3.62, "r²SCAN+rVV10": -3.77, "optB88-vdW": -3.77, "RPBE": -3.11}, "in_rev-vdW-DF2": {"copies_by_their_bonds": {"O to 2 Si": 12, "O to 2 Si and 1 W": 5, "O to 1 Si and 1 W": 3}, "bonds_to_the_slab_Å": {"O–Si": "1.62 to 1.79", "O–W": "1.98 to 2.42"}, "to_the_nearest_other_copy_Å": "2.51 to 2.72", "copies_under_a_slab_atom": 5, "mean_bader_charge_e": -1.56, "work_function_eV": 6.36, "largest_move_of_a_slab_atom_Å": 1.63, "the_last_copy_is_bonded": "O to 1 Si and 1 W", "the_last_copy's_wavenumbers_cm-1": "256 399 733", "structure_Å": "O 6.06 6.70 1.23; O 4.23 8.63 1.79; O 10.68 2.27 1.82; O 12.55 0.37 1.15; O 8.04 1.86 1.55; O 6.00 0.58 0.17; O 8.49 5.84 1.58; O 9.18 3.84 0.14; O 0.02 2.96 0.47; O 3.21 6.15 0.44; O 1.56 8.30 1.54; O 1.76 0.94 -0.36; O -1.13 9.02 1.55; O 5.35 2.60 1.58; O 11.16 5.16 1.48; O -0.44 7.04 0.12; O 2.90 3.59 1.15; O 0.97 5.43 1.80; O 4.99 4.15 -0.39; O 6.51 9.24 0.46"}}, {"copies": 24, "per_nm²": 19.3, "mean_of_all_copies_eV": {"rev-vdW-DF2": -3.22, "r²SCAN+rVV10": -3.4, "optB88-vdW": -3.34, "RPBE": -2.68}, "in_rev-vdW-DF2": {"copies_by_their_bonds": {"O to 2 Si and 1 W": 18, "O to 2 Si": 6}, "bonds_to_the_slab_Å": {"O–Si": "1.64 to 1.83", "O–W": "2.14 to 2.31"}, "to_the_nearest_other_copy_Å": "2.36 to 2.51", "copies_under_a_slab_atom": 6, "mean_bader_charge_e": -1.55, "work_function_eV": 4.78, "largest_move_of_a_slab_atom_Å": 1.5, "the_last_copy_is_bonded": "O to 2 Si and 1 W", "the_last_copy's_wavenumbers_cm-1": "461 544 574", "structure_Å": "O 8.35 7.51 -0.31; O 3.78 8.62 0.60; O 5.53 6.94 1.80; O -0.88 0.50 1.80; O 5.56 0.50 1.80; O 8.76 3.72 1.80; O 0.30 2.64 0.78; O 3.51 5.86 0.78; O 9.95 5.86 0.78; O 6.74 2.64 0.78; O -2.66 8.62 0.60; O 7.02 5.40 0.60; O 1.91 7.51 -0.31; O 5.14 4.30 -0.31; O 1.93 1.08 -0.31; O 3.81 2.18 0.60; O 3.54 -0.58 0.78; O -1.30 4.30 -0.31; O -0.91 6.94 1.80; O 2.32 3.72 1.80; O 0.58 5.40 0.60; O 10.25 2.18 0.60; O 6.71 9.08 0.78; O 8.37 1.08 -0.31"}}], "denser_layers": "With 25 copies PET-MAD's relaxations left no such layer: one of the slab's atoms left its site (19 starts); two copies came within bonding distance (13 starts). DFT didn't try that count. So the last row is where the search ended, and a real layer may saturate before or after it.", "lower_structures": ["In rev-vdW-DF2, with 24 in the cell, a start in which one of the slab's atoms left its site ended 1.92 eV a cell lower, so that layer is at best metastable."], "doubts": ["Some of these results are doubtful; see the notes after them."], "notes_on_the_results": {"doubts": ["With 9, 12, 15, 16, 18, 20, 24 in the cell, atoms of the slab move by up to 1.7 Å, which the listed structures don't show. So those energies include a lifting of atoms or a rebuilding of the face, which wasn't searched for itself. They can lie several eV a cell above the lowest, so no further copy's energy is listed between such a row and the next."]}, "run_times": ["a search for a fragment's layers with the learned potential PET-MAD (113 atoms): 4,256 s on 16 vCPUs (AMD EPYC).", "anneals by molecular dynamics, and relaxations with a learned potential, and not DFT, 10 runs (85 to 108 atoms): 99 to 132 s each on one shared H100.", "relaxations with a learned potential, and not DFT, 10 runs (85 to 108 atoms): 1 to 7 s each on one shared H100.", "rev-vdW-DF2 relaxation of a slab in our DFT code, 32 runs (84 to 108 atoms): 26 to 424 s each on 16 vCPUs (AMD EPYC, Intel Xeon).", "rev-vdW-DF2 single point on a slab in our DFT code, with a search for lower electronic states, 12 runs (84 to 108 atoms): 16 to 380 s each on 16 vCPUs (AMD EPYC).", "r²SCAN+rVV10 single point on a slab in our DFT code, with a search for lower electronic states, 11 runs (84 to 108 atoms): 82 to 197 s each on 16 vCPUs (AMD EPYC).", "optB88-vdW single point on a slab in our DFT code, with a search for lower electronic states, 11 runs (84 to 108 atoms): 29 to 94 s each on 16 vCPUs (AMD EPYC).", "RPBE single point on a slab in our DFT code, with a search for lower electronic states, 11 runs (84 to 108 atoms): 19 to 61 s each on 16 vCPUs (AMD EPYC).", "rev-vdW-DF2 force constants of an adsorbate by finite differences in our DFT code, 10 runs (85 to 108 atoms): 102 to 167 s each on 16 vCPUs (AMD EPYC)."]}